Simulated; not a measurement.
{"property": "core-level binding energies and their shifts (XPS)", "surface": "bare In₀.₅Ga₀.₅As(110)", "species": "aniline (aniline), adsorbed whole. Its N is bonded to 1 Ga of the surface.", "structure_from": "r²SCAN+rVV10 in our DFT code relaxed it, after a search with a learned potential. It's the lowest structure found in which the adsorbate stays whole, and its reactions, which may lead lower, weren't searched for. In that functional it lies at -1.37 eV from the clean slab and the free adsorbate.", "series": ["Core levels after adsorption of aniline on the bare (110) faces of zinc-blende semiconductors, changing the compound"], "slab": "The slab was cut from the bulk crystal, with 5 atomic layers and a bare, relaxed back. The lowest 2 are held. Here its cell has 30 As, 15 In, 15 Ga, N, 6 C and 7 H in all, on 1.46 nm², which makes 0.69 of the added species per nm². The alloy is modelled as ordered, with alternate cube planes of In and Ga, so that the two alternate along the face's chains.", "definition": "A binding energy is the energy that takes one electron out of that atom's core shell, with the other electrons relaxed and the nuclei held, as in the main line of an X-ray photoelectron spectrum (XPS). It counts from the clean face's vacuum level, with the substrate's own lines held where they are on the clean face, as spectra are aligned in practice. A measured spectrum counts from the sample's Fermi level, and so lies several eV lower, so it's the distances between the lines here, the substrate's included, that compare with one. A shift is this line less the other, so that a positive one is a higher binding energy. Its initial-state part is the change in the depth of the shell's Kohn–Sham level without a hole, and its final-state part is the rest, which is negative where the hole is better screened. Satellites, multiplets and vibrations are left out.", "method": "Plane-wave PAW DFT in VASP 6.6.1, in r²SCAN, HSE06 and PBEsol, all on that one structure, with a cutoff of 450 eV, real-space projectors, Gaussian smearing of 0.05 eV, a shifted 2×2 mesh, and the Coulomb kernel cut off across the vacuum. The PAW files are As_GW, In_d, Ga_d, N_GW, C and H. Each energy is the difference of two self-consistent total energies, with and without the hole (ΔSCF). The hole is spherical and has no spin, and the rest of the core is frozen. The runs have no spin. The electron leaves the slab. Our own classical correction turns the thin slab, with a hole in every cell, into a thick solid with one hole. It treats the hole as a charge in a layered dielectric (after Komsa and Pasquarello, Phys. Rev. Lett. 110, 095505, 2013), whose permittivity is the slab's own answer to a field in r²SCAN. With a hole the bands' fillings are held, with few or no empty bands, so VASP's warnings of too few bands and of their order are expected. The energy is minimised until a step gains under 3 meV, or for at most 16 steps (twice, if those still gain over 30), in PBEsol from the ground state's orbitals, and then in each other functional from the last one's. That aims at the state which grows out of the ground state, though where the hole pulls an empty level down, electrons can drift into it. HSE06 took one point of that mesh, plus r²SCAN's change from there to the whole mesh. Charges are Bader's, from critic2, and count the hole's own. They're only a rough guide to a shift, since a hole makes its atom's basin swell, and the border between two atoms of one element moves easily. So a species' gain of Bader electrons overstates what the hole draws from the slab, most of all where its atom is bonded to the surface. A bond here is a distance within about 0.4 Å of the sum of two covalent radii.", "scale": "The calculation gives only differences, so each functional is made to match one measured line of each element, which no shift depends on: N 1s at 405.52 eV in NH3 gas (as given by Jana and Herbert, 2023); C 1s at 290.84 eV in CH4 gas (as given by Wang and Chong, 2025); Ga 2p3/2 at 1116.4 eV from the Fermi level in gallium (as given by the X-Ray Data Booklet), with HSE06 made to match r²SCAN on GaMe3 gas instead; As 3d5/2 at 41.7 eV from the Fermi level in arsenic (as given by the X-Ray Data Booklet), with HSE06 made to match r²SCAN on AsH3 gas instead; In 3d5/2 at 443.9 eV from the Fermi level in indium (as given by the X-Ray Data Booklet), with HSE06 made to match r²SCAN on InMe3 gas instead. ", "known_errors": "Our lab check was on bare and ended faces of Si, Ge, diamond and SiC, small organic molecules on Si and Ge, and bare III–V faces. r²SCAN missed 31 measured shifts between two lines of one element in one sample by 0.12 eV on average, or 25% of their mean size (HSE06 by 0.12 eV and PBEsol by 0.14 eV), and by 0.6 at most, and had the right sign in 24 of the 25 of 0.2 eV or more. It missed 6 distances between lines of unlike elements by 0.17 eV on average, or 0.06% (HSE06 by 0.16 eV and PBEsol by 0.24 eV), and by 0.3 at most. In a change of those from one species or surface to another it missed by 0.23 eV, or 25% of the changes' mean size. That met our own marks. It had no case like this one, with such a species on this sort of substrate, so these values' errors may be larger. The scale of Ga, As and In is set in a metallic crystal, and carries over to other materials less well. On such scales r²SCAN's binding energies of gases were off from measurements by -0.1 to +0.1 eV for Sn, -1.2 to -0.3 eV for Ti, -1.1 to -0.3 eV for Cr, +0.3 to +0.4 eV for Fe and +0.2 to +0.9 eV for Co (at most 0.3%), and no other element was tested. A distance between such a line and another element's has that error too, and shifts between like compounds should be surer. On the molecules by which we chose the PAW files, r²SCAN's shifts differed on average from those of all-electron PySCF, whose whole core relaxes, by 0.04 eV for N (1%; 8 molecules; 0.02 eV in the final-state part alone), 0.05 eV for C (1%; 10 molecules; 0.03 eV in the final-state part alone), 0.04 eV for Ga (2%; 4 molecules; 0.29 eV in the final-state part alone), 0.07 eV for As (3%; 3 molecules; 0.03 eV in the final-state part alone) and 0.04 eV for In (2%; 3 molecules; 0.08 eV in the final-state part alone). In tests on a few insulators and semiconductors, a line moved by 0.03 eV on average and 0.16 at most with the holes twice as far apart, at the same coverage (21 holes, in PBEsol); by 0.03 eV on average and 0.10 at most with a thicker slab (9 holes, in PBEsol); by 0.01 eV on average and 0.08 at most with a finer k-mesh (15 holes, in PBEsol); by 0.03 eV on average and 0.13 at most with a cutoff of 600 eV and exact projectors (9 holes, in r²SCAN). Between our thin slabs of one compound, the distance of the substrate's own lines from each other varies by up to about 0.4 eV (0.7 in SrTiO₃). No shift of a surface species from a free molecule was checked against measurements, and such a one also has the error of the face's vacuum level. The lines are for this coverage, and include the field of the species in the other cells. In three PBEsol tests outside metals, a quarter of the coverage moved a line by 0.14 to 0.37 eV, or 14 to 27% of the species' change to the vacuum level. A line also depends on its structure: bonds 0.02 Å shorter moved one molecule's Hf 4f by 0.22 eV.", "substrate": {"about": "Its own lines are of a hole on one atom near the clean slab's middle, which is only 4 Å under its outermost atoms, moved by their initial-state shifts to the mean of that element's atoms there.", "binding_energy_eV": {"In 3d5/2": {"r²SCAN": 449.01, "HSE06": 448.97, "PBEsol": 448.91}, "Ga 2p3/2": {"r²SCAN": 1121.79, "HSE06": 1121.81, "PBEsol": 1121.62}, "As 3d5/2": {"r²SCAN": 45.48, "HSE06": 45.52, "PBEsol": 45.56}}, "electronic_permittivity_in_the_slab's_middle_in_r²SCAN": 12.2, "change_of_the_vacuum_level_from_the_clean_face's_in_r²SCAN_eV": -0.72}, "lines": [{"line": "N 1s", "atom": "N1", "which_is": "N in aniline, bonded to 2 H and C, and to Ga of the surface", "atoms_like_it_with_itself": 1, "bond_lengths_ang": {"H": [1.02, 1.03], "C": [1.43], "surface Ga": [2.21]}, "height_over_the_clean_face's_outermost_heavy_atom_ang": 1.1, "binding_energy_eV": {"r²SCAN": 405.29, "HSE06": 405.32, "PBEsol": 405.21}, "shifts": [{"from": "free aniline's N bonded to 2 H and C", "eV": {"r²SCAN": 0.01, "HSE06": 0.04, "PBEsol": -0.1}, "initial-state_part_in_r²SCAN_eV": 2.23, "final-state_part_in_r²SCAN_eV": -2.22}], "in_r²SCAN": {"bader_charge_without_and_with_the_hole_e": [-1.26, -1.28], "species'_gain_of_bader_electrons_with_the_hole": 0.28, "correction_for_the_hole's_images_already_included_eV": 2.26}}, {"line": "C 1s", "atom": "C2", "which_is": "C in aniline, bonded to 2 C and N", "atoms_like_it_with_itself": 1, "bond_lengths_ang": {"C": [1.39, 1.4], "N": [1.43]}, "height_over_the_clean_face's_outermost_heavy_atom_ang": 1.9, "doubt": "Its energy was slow to settle, probably as electrons drifted into a level that the hole pulls down. So every functional's value may include some or all of that transfer, and a measured line may be split, or lie higher. ", "binding_energy_eV": {"r²SCAN": 291.02, "HSE06": 291.1, "PBEsol": 290.99}, "shifts": [{"from": "free aniline's C bonded to N and 2 C", "eV": {"r²SCAN": -0.32, "HSE06": -0.31, "PBEsol": -0.41}, "initial-state_part_in_r²SCAN_eV": 1.48, "final-state_part_in_r²SCAN_eV": -1.8}], "in_r²SCAN": {"bader_charge_without_and_with_the_hole_e": [0.28, -0.88], "species'_gain_of_bader_electrons_with_the_hole": 0.26, "correction_for_the_hole's_images_already_included_eV": 2.42}}, {"line": "C 1s", "atom": "C3", "which_is": "C in aniline, bonded to H and 2 C", "atoms_like_it_with_itself": 5, "bond_lengths_ang": {"H": [1.09], "C": [1.39, 1.4]}, "height_over_the_clean_face's_outermost_heavy_atom_ang": 1.7, "binding_energy_eV": {"r²SCAN": 289.71, "HSE06": 289.76, "PBEsol": 289.7}, "shifts": [{"from": "free aniline's C bonded to H and 2 C (the one at 289.86 eV in r²SCAN, 1.39 and 1.40 Å from its heavy neighbours)", "eV": {"r²SCAN": -0.16, "HSE06": -0.15, "PBEsol": -0.26}, "initial-state_part_in_r²SCAN_eV": 1.54, "final-state_part_in_r²SCAN_eV": -1.7}], "in_r²SCAN": {"bader_charge_without_and_with_the_hole_e": [-0.12, -1.29], "species'_gain_of_bader_electrons_with_the_hole": 0.23, "range_of_the_like_atoms'_initial-state_shifts_from_this_one_eV": [-0.16, 0.07], "correction_for_the_hole's_images_already_included_eV": 2.4}}, {"line": "Ga 2p3/2", "atom": "Ga4", "which_is": "surface Ga bonded to 3 As, and to N of the species", "atoms_like_it_with_itself": 1, "bond_lengths_ang": {"As": [2.46, 2.46, 2.47], "species N": [2.21]}, "height_over_the_clean_face's_outermost_heavy_atom_ang": -0.6, "binding_energy_eV": {"r²SCAN": 1121.87, "HSE06": 1121.9, "PBEsol": 1121.69}, "shifts": [{"from": "the substrate's own line", "eV": {"r²SCAN": 0.08, "HSE06": 0.09, "PBEsol": 0.07}, "initial-state_part_in_r²SCAN_eV": -0.17, "final-state_part_in_r²SCAN_eV": 0.25}], "in_r²SCAN": {"bader_charge_without_and_with_the_hole_e": [0.79, 0.73], "correction_for_the_hole's_images_already_included_eV": 2.06}}], "agreement_of_the_functionals": {"shifts_whose_sign_they_agree_on": 2, "shifts_whose_sign_they_disagree_on": 0, "other_shifts_within_0.1_eV_of_zero_in_one_or_more": 2, "their_mean_span": "0.09 eV, or 65% of the shifts' mean size"}, "clean_face's_top_atoms'_binding_energies_in_r²SCAN_eV": ["Ga bonded to 3 As, 0.8 Å deep: 1121.99"], "structure": {"about": "In Å, with z along the outward normal. The atoms with lines are numbered, and the rest of the species and the slab's nearest atoms follow.", "cell_ang": [[10.16, 0.0, 0.0], [-0.061, 14.347, 0.0], [0.0, 0.0, 24.0]], "atoms": ["N1 0.00 0.00 0.00", "C2 1.14 -0.30 0.81", "C3 1.87 -1.46 0.57", "Ga4 0.44 1.33 -1.71", "C 3.05 -1.70 1.27", "C 3.51 -0.77 2.20", "C 2.77 0.39 2.43", "C 1.59 0.63 1.74", "H -0.72 0.48 0.53", "H -0.41 -0.86 -0.39", "H 1.49 -2.20 -0.13", "H 3.60 -2.61 1.10", "H 4.43 -0.94 2.74", "H 3.12 1.12 3.15", "H 1.04 1.54 1.90", "As -0.58 -0.06 -3.47", "As 2.86 1.61 -1.34", "As -0.54 3.51 -1.07", "As -0.65 -3.34 -1.36", "In 3.78 -0.77 -1.73", "Ga 0.18 -2.40 -3.51", "As 6.29 -1.23 -1.12"]}, "run_times": ["the ground state of a slab in VASP, in PBEsol and then r²SCAN, with its answer to a field (74 atoms): 1,874 s on 16 vCPUs (Intel Xeon).", "the ground state of a slab in VASP, in PBEsol and then r²SCAN and then HSE06 (74 atoms): 1,393 s on 16 vCPUs (AMD EPYC).", "a core hole of a slab in VASP, in PBEsol and then r²SCAN, 4 runs (74 atoms): 497 to 755 s each on 16 vCPUs (AMD EPYC).", "a core hole of a slab in VASP, in PBEsol and then r²SCAN and then HSE06, 4 runs (74 atoms): 1,117 to 1,369 s each on 16 vCPUs (AMD EPYC)."]}